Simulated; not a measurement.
{"formula": "C14H13F3O5", "space_group": "P-1", "property": "electric field gradients and quadrupole couplings", "method": {"name": "r²SCAN+rVV10", "program": "dft", "known_error": "In our tests on 74 crystals, 83 quadrupole couplings of various elements lay typically 10% from the measured ones, and within 25% four times in five, though small ones can be far off."}, "notes": ["The gradients are for atoms at rest. Vzz is the tensor's principal value of largest size. A coupling is the size of eQVzz/h, for the isotope's tabulated quadrupole moment Q (Stone, IAEA, INDC(NDS)-0833, 2021). A site's number counts its element's sites in the structure's order.", "Our tests had no ²H. Where water or a CH₃, NH₃ or NH₄ group turns, a measured coupling is an average, and can be far smaller.", "The remaining notes are on the crystal's structure and ground state.", "In a crystal of molecules, the gap in r²SCAN+rVV10 was typically 35 to 45% narrower than by G₀W₀ in our tests."], "caution": "Some of these results are doubtful; see the notes after them.", "values": {"sites": {"C1": {"Vzz_1e21_V_per_m2": 1.48, "asymmetry": 0.53}, "C2": {"Vzz_1e21_V_per_m2": -0.95, "asymmetry": 0.68}, "C3": {"Vzz_1e21_V_per_m2": 2.36, "asymmetry": 0.07}, "C4": {"Vzz_1e21_V_per_m2": 2.92, "asymmetry": 0.16}, "C5": {"Vzz_1e21_V_per_m2": 3.57, "asymmetry": 0.52}, "C6": {"Vzz_1e21_V_per_m2": -3.29, "asymmetry": 0.98}, "C7": {"Vzz_1e21_V_per_m2": -3.66, "asymmetry": 0.48}, "C8": {"Vzz_1e21_V_per_m2": 2.78, "asymmetry": 0.31}, "C9": {"Vzz_1e21_V_per_m2": 2.65, "asymmetry": 0.92}, "C10": {"Vzz_1e21_V_per_m2": 1.85, "asymmetry": 0.39}, "C11": {"Vzz_1e21_V_per_m2": -4.33, "asymmetry": 0.06}, "C12": {"Vzz_1e21_V_per_m2": 4.81, "asymmetry": 0.01}, "C13": {"Vzz_1e21_V_per_m2": 0.51, "asymmetry": 0.85}, "C14": {"Vzz_1e21_V_per_m2": 4.56, "asymmetry": 0.24}, "H1": {"Vzz_1e21_V_per_m2": 2.48, "asymmetry": 0.06, "isotope": "2H", "quadrupole_coupling_size_MHz": 0.171, "highest_NQR_line_MHz": 0.131}, "H2": {"Vzz_1e21_V_per_m2": 2.64, "asymmetry": 0.02, "isotope": "2H", "quadrupole_coupling_size_MHz": 0.182, "highest_NQR_line_MHz": 0.137}, "H3": {"Vzz_1e21_V_per_m2": 2.88, "asymmetry": 0.05, "isotope": "2H", "quadrupole_coupling_size_MHz": 0.199, "highest_NQR_line_MHz": 0.152}, "H4": {"Vzz_1e21_V_per_m2": 2.87, "asymmetry": 0.06, "isotope": "2H", "quadrupole_coupling_size_MHz": 0.198, "highest_NQR_line_MHz": 0.152}, "H5": {"Vzz_1e21_V_per_m2": 2.71, "asymmetry": 0.09, "isotope": "2H", "quadrupole_coupling_size_MHz": 0.188, "highest_NQR_line_MHz": 0.145}, "H6": {"Vzz_1e21_V_per_m2": 2.57, "asymmetry": 0.09, "isotope": "2H", "quadrupole_coupling_size_MHz": 0.178, "highest_NQR_line_MHz": 0.137}, "H7": {"Vzz_1e21_V_per_m2": 2.93, "asymmetry": 0.08, "isotope": "2H", "quadrupole_coupling_size_MHz": 0.202, "highest_NQR_line_MHz": 0.156}, "H8": {"Vzz_1e21_V_per_m2": 2.72, "asymmetry": 0.04, "isotope": "2H", "quadrupole_coupling_size_MHz": 0.188, "highest_NQR_line_MHz": 0.143}, "H9": {"Vzz_1e21_V_per_m2": 2.78, "asymmetry": 0.09, "isotope": "2H", "quadrupole_coupling_size_MHz": 0.192, "highest_NQR_line_MHz": 0.148}, "H10": {"Vzz_1e21_V_per_m2": 3.27, "asymmetry": 0.14, "isotope": "2H", "quadrupole_coupling_size_MHz": 0.226, "highest_NQR_line_MHz": 0.177}, "H11": {"Vzz_1e21_V_per_m2": 2.82, "asymmetry": 0.08, "isotope": "2H", "quadrupole_coupling_size_MHz": 0.195, "highest_NQR_line_MHz": 0.15}, "H12": {"Vzz_1e21_V_per_m2": 2.67, "asymmetry": 0.08, "isotope": "2H", "quadrupole_coupling_size_MHz": 0.184, "highest_NQR_line_MHz": 0.142}, "H13": {"Vzz_1e21_V_per_m2": 2.69, "asymmetry": 0.03, "isotope": "2H", "quadrupole_coupling_size_MHz": 0.186, "highest_NQR_line_MHz": 0.141}, "O1": {"Vzz_1e21_V_per_m2": -14.7, "asymmetry": 0.04, "Vzz_axis": "at 90° to its shortest bond (to C)", "isotope": "17O", "quadrupole_coupling_size_MHz": 9.11, "highest_NQR_line_MHz": 2.73}, "O2": {"Vzz_1e21_V_per_m2": 15.6, "asymmetry": 0.33, "Vzz_axis": "at 34° to its shortest bond (to C)", "isotope": "17O", "quadrupole_coupling_size_MHz": 9.63, "highest_NQR_line_MHz": 2.83}, "O3": {"Vzz_1e21_V_per_m2": 17.8, "asymmetry": 0.68, "Vzz_axis": "at 31° to its shortest bond (to C)", "isotope": "17O", "quadrupole_coupling_size_MHz": 11.0, "highest_NQR_line_MHz": 3.07}, "O4": {"Vzz_1e21_V_per_m2": 16.4, "asymmetry": 0.85, "Vzz_axis": "at 45° to the line to its nearest atom, an H", "isotope": "17O", "quadrupole_coupling_size_MHz": 10.2, "highest_NQR_line_MHz": 2.75}, "O5": {"Vzz_1e21_V_per_m2": -19.2, "asymmetry": 0.75, "Vzz_axis": "at 89° to its shortest bond (to C)", "isotope": "17O", "quadrupole_coupling_size_MHz": 11.9, "highest_NQR_line_MHz": 3.28}, "F1": {"Vzz_1e21_V_per_m2": 27.3, "asymmetry": 0.01}, "F2": {"Vzz_1e21_V_per_m2": 27.0, "asymmetry": 0.03}, "F3": {"Vzz_1e21_V_per_m2": 27.4, "asymmetry": 0.02}}}, "structure": {"cell": {"a": 6.355, "b": 10.023, "c": 10.83, "alpha": 68.38, "beta": 83.33, "gamma": 82.04}, "sites": [["C", "2i", 0.0358, 0.2156, 0.1752], ["C", "2i", 0.053, 0.9522, 0.2717], ["C", "2i", 0.0845, 0.4553, 0.1594], ["C", "2i", 0.1015, 0.5412, 0.76], ["C", "2i", 0.1087, 0.0802, 0.1474], ["C", "2i", 0.1374, 0.8129, 0.2505], ["C", "2i", 0.1482, 0.7803, 0.7423], ["C", "2i", 0.1559, 0.3331, 0.1281], ["C", "2i", 0.1906, 0.029, 0.7041], ["C", "2i", 0.219, 0.6594, 0.7092], ["C", "2i", 0.2681, 0.1414, 0.5709], ["C", "2i", 0.3683, 0.6003, 0.3324], ["C", "2i", 0.3644, 0.323, 0.0489], ["C", "2i", 0.3897, 0.1937, 0.0055], ["H", "2i", 0.0296, 0.0772, 0.0637], ["H", "2i", 0.1249, 0.9562, 0.3569], ["H", "2i", 0.1538, 0.4451, 0.7363], ["H", "2i", 0.1729, 0.549, 0.1201], ["H", "2i", 0.2552, 0.5196, 0.3634], ["H", "2i", 0.2877, 0.2103, 0.9253], ["H", "2i", 0.3605, 0.6618, 0.6425], ["H", "2i", 0.3755, 0.4221, 0.9616], ["H", "2i", 0.4283, 0.6185, 0.2298], ["H", "2i", 0.4358, 0.01, 0.8052], ["H", "2i", 0.4992, 0.5669, 0.397], ["H", "2i", 0.4457, 0.8324, 0.026], ["H", "2i", 0.495, 0.3151, 0.1099], ["O", "2i", 0.102, 0.7805, 0.1585], ["O", "2i", 0.2675, 0.7324, 0.3452], ["O", "2i", 0.2645, 0.8965, 0.6858], ["O", "2i", 0.2822, 0.0417, 0.8074], ["O", "2i", 0.3323, 0.0674, 0.1161], ["F", "2i", 0.1817, 0.135, 0.4665], ["F", "2i", 0.2165, 0.2765, 0.5718], ["F", "2i", 0.4797, 0.1219, 0.5514]], "relaxed_in": "r²SCAN+rVV10", "starting_structure": "a measured one from the Crystallography Open Database"}, "ground_state": {"method": "r²SCAN+rVV10", "program": "dft", "energy_above_hull_meV_per_atom": 265, "magnetic_order": "none"}, "notes_on_the_results": {"notes": ["By Löwdin's projections, O3's p orbital along the axis of Vzz holds 1.25 electrons, and the two across it 1.74 each on average; O4's p orbital along the axis of Vzz holds 1.31 electrons, and the two across it 1.79 each on average; O5's p orbital along the axis of Vzz holds 1.90 electrons, and the two across it 1.42 each on average. These counts move charge from anions to cations, so they compare only between sites with like neighbours, and to about 0.03 electron. In our tests such counts followed large changes of a gradient, but not always those of about 10%.", "Where the asymmetry is near 1, Vzz's sign and axis say little.", "The remaining notes are on the crystal's structure and ground state.", "Its volume ends 7% smaller than in the measured structure from which it began. The calculation leaves out thermal and zero-point expansion."]}, "run_times": {"this_property": ["r²SCAN+rVV10 single point with electric field gradients (70 atoms, 72 k-points): 51 s on 16 vCPUs (Intel Xeon).", "r²SCAN+rVV10 single point (70 atoms, 72 k-points): 88 s on 16 vCPUs (Intel Xeon).", "Together these used 37 vCPU-minutes."]}}